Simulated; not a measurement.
{"formula": "Y2Ge2O7", "space_group": "Fd-3m", "property": "point defect", "of": {"defect": "Ge on Y's site"}, "method": {"name": "HSE06 supercell at one k-point, with the atoms held where r²SCAN left them after a search in PBEsol, and corrected for its size", "program": "VASP 6.6.1, with our DFT code for the band gap and the permittivities, and pydefect 0.10.1 for the correction", "known_error": "This sort of defect wasn't checked systematically, but donors' levels deeper than 0.1 eV were 0.3 eV from measured ones on average, and anion vacancies' 0.5 eV."}, "notes": ["Charges from +1 to −1 were calculated, in a supercell of 88 atoms whose images lie 9.9 Å apart. There, at one mean-value k-point, away from Γ, VASP relaxed eleven defect structures with PBEsol, and then, with r²SCAN, the best at each charge that the defect held. A relaxation stops, often at its first step in the second functional, once it is predicted to gain under 4 meV more in the first or 8 meV in the second, and that gain is counted. One that runs out of steps may have up to 50 meV left. The size correction (after Kumagai and Oba) uses a static permittivity of 16.7.", "Only the nearest neighbours are listed, so longer bonds may be left out.", "The remaining notes are on the crystal's structure and ground state.", "The gap in r²SCAN is typically 20 to 30% too narrow, by our tests."], "caution": "Some of these results are doubtful; see the notes after them.", "values": {"host_band_gap_eV": 5.19, "stable_charges": null, "transition_levels": [{"charges": "+1/-1", "above_valence_band_eV": 3.37, "below_conduction_band_eV": 1.82}]}, "structure": {"origin_choice": 2, "cell": {"a": 9.915}, "sites": [["Y", "16c", 0, 0, 0], ["Ge", "16d", 0.5, 0.5, 0.5], ["O", "8a", 0.125, 0.125, 0.125], ["O", "48f", 0.4236, 0.125, 0.125]], "relaxed_in": "r²SCAN", "starting_structure": "a calculated one from the Materials Project"}, "ground_state": {"method": "r²SCAN", "program": "our DFT code", "energy_above_hull_meV_per_atom": 0, "magnetic_order": "none"}, "notes_on_the_results": {"notes": ["VASP then ran HSE06 on three of the defect's structures and on the perfect cell, with the atoms held. Those are the states that were stable in r²SCAN or might become so, and the hybrid hasn't tested any other charge. The valence-band top is the perfect cell's highest level, moved by r²SCAN's step from its k-point to the true top, and the gap of 5.2 eV is HSE06's by our DFT code.", "The study in r²SCAN has these doubts. A separate search, for the crystal's doping limits, found this defect lower, with a formation energy at the valence-band top of −2.51 eV at a charge of +2. So which charges are stable isn't settled, nor is any level or energy that this undercuts. The hybrid ran only on its structures, so a level beside a charge of +2 isn't settled here either.", "As the Fermi level rises through the gap, the defect's charge seems to go from +1 to −1. (+1/−1) lies 3.37 eV above the valence-band top and 1.82 eV below the conduction-band bottom. It takes more than one electron at once (negative U), and there the charge 0 lies 0.39 eV higher.", "Counting from the valence-band top, the study from r²SCAN's energies, in the same gap, has (+1/−1) at 3.38 eV.", "At a charge of +1, it has 5 O at 1.80 to 2.00 Å, where Y had 8 O at 2.15 to 2.46 Å (of which 3 O are now 3.04 to 3.34 Å away), and lies 0.7 Å off the site. At a charge of −1, it has 8 O at 2.12 to 2.60 Å, where Y had 8 O at 2.15 to 2.46 Å.", "HSE06 often makes so wide a gap too narrow, by a few tenths of an eV or, in the widest, by over 2 eV, so levels may lie further from one edge or both than is given, and one just inside the true gap may be missed."]}, "run_times": {"this_property": ["Our DFT code, r²SCAN single point (22 atoms, 4×4×4 k-mesh): 6 s on 4 vCPUs (Intel Xeon 6975P-C).", "Our DFT code, HSE06 single point with band energies, 2 runs (22 atoms, 3×3×3 k-mesh, bands at 1 k-point): 18 to 24 s each on 16 vCPUs (AMD EPYC).", "Our DFT code, r²SCAN single point with band energies (22 atoms, 4×4×4 k-mesh, bands at 4 k-points): 7 s on 4 vCPUs (Intel Xeon 6975P-C).", "Our DFT code, r²SCAN DFPT Γ-point phonons, permittivity and Born charges with their ground state (22 atoms, 4×4×4 k-mesh, further k-points of its own for the field's response): 7.3 min on 4 vCPUs (AMD EPYC 7R43).", "pydefect, finite-size charge corrections, 12 runs: 2 to 3 s each on 4 vCPUs, summing to 31 s.", "Its runs, timed or not, include those on the perfect crystal, and the semilocal search for the defect's structures."]}}